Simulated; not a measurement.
{"formula": "Sc3RuCu2", "space_group": "P4/mmm", "property": "optical response and colour of a metal", "method": {"name": "r²SCAN", "program": "dft", "known_error": "In our tests on 21 metals, its reflectance near 633 nm missed the measured one by 4 percentage points in the median, but by 19 to 28 in copper, TiN and AuAl₂, and in an earlier test by 38 in VN."}, "notes": ["The spectrum is that of independent particles, without local fields or spin–orbit coupling. The free electrons' damping isn't calculated, but taken as 0.1 eV. The transitions between bands are smeared by 0.1 eV, and their lifetimes, which would smooth peaks and dips, are left out.", "A reflectance is a flat surface's at normal incidence, and the colour is that of its mirror reflection in daylight. They and ε are means over polarisations. The film is free-standing and has that mean ε, and the sunlight is AM1.5G. The sphere is far smaller than the wavelength, and a value for a range is a mean over photon energy. The dip is the lowest clear local minimum from 390 to 750 nm, and its place is only rough.", "r²SCAN puts the filled d bands of Cu too high, so any transitions from them begin too low, in a true metal by some tenths of an eV.", "The lowest plasmon is taken as the first energy at which ε₁ rises through zero with an ε₂ under 2, or under 5 if that zero is sharp. The strongest peak of energy loss can lie far higher. Over 8 eV ε₁ often grazes zero, so the plasmon can be many eV wide, and another zero could have counted. Its energy hasn't been tested against measurement."], "structure": {"cell": {"a": 3.221, "c": 9.697}, "sites": [["Sc", "1a", 0, 0, 0], ["Sc", "2g", 0, 0, 0.3409], ["Ru", "1d", 0.5, 0.5, 0.5], ["Cu", "2h", 0.5, 0.5, 0.1687]], "relaxed_in": "r²SCAN", "starting_structure": "a calculated one from the Alexandria database"}, "values": {"unscreened_plasma_energy_of_free_electrons_eV": 5.32, "least_unscreened_plasma_energy_over_polarisations_eV": 5.11, "polarisation_of_plasmon_and_onset": "along c", "lowest_plasmon_eV": 12.83, "interband_onset_eV": null, "reflectance_percent": {"450 nm": 40, "550 nm": 46, "633 nm": 47, "650 nm": 48}, "permittivity_at_633_nm": {"ε1": 0.27, "ε2": 13}, "dip_in_reflectance": {"wavelength_nm": 410, "reflectance_percent": 33}, "interband_ε2": {"0.5 eV": 41, "0.75 eV": 18, "1 eV": 20, "1.25 eV": 14, "1.5 eV": 15, "2 eV": 13, "3 eV": 8.1, "5 eV": 9.2}, "colour_CIELAB": {"L*": 74, "a*": -4, "b*": 6, "C*": 7}, "sunlight_absorbed_by_an_opaque_piece_percent": 43, "daylight_through_a_10_nm_film_percent": 32, "width_of_hyperbolic_range_eV": 0.0, "absorption_of_a_small_sphere_in_water_um2_per_um3": {"400 to 700 nm": 21, "700 to 1350 nm": 7.9}, "mean_interband_ε2_from_800_to_2500_nm": 19}, "ground_state": {"method": "r²SCAN", "program": "dft", "energy_above_hull_meV_per_atom": 0, "magnetic_order": "none"}, "notes_on_the_results": {"notes": ["The free electrons' plasma energy is 5.32 eV (5.1 across c and 5.7 along c). The plasmon is given for light polarised along c, where the crystal conducts best. That polarisation's ε₁ first rises through zero at 2.12 eV, but with an ε₂ of 8.6 that is too damped to count as a plasmon. The lowest zero that is sharp, or has little loss, is the plasmon at 12.83 eV.", "Up to 8 eV, the mean ε₂ of the transitions between bands has a local peak of 17 at 4.2 eV. For light polarised along c, the ε₂ of the transitions between bands is already over 1 at 0.3 eV, the lowest energy that is looked at, so no onset is given. A clear window, in which it stays under 1 just above the plasmon, is looked for only where the plasmon lies under 5 eV.", "At 633 nm, by axis, ε is 1.6 + 15i across c and −2.4 + 8.4i along c.", "Between 0.5 and 5 eV, a small sphere of it in water absorbs with its most prominent peak at 2.80 eV, where its cross-section for each volume is 28 μm² per μm³ and ε is −0.18 + 9.3i for the polarisation that absorbs most. By 5 eV that cross-section has risen further, to 57. The sphere's plasmon needs ε₁ near −3.5 and a small ε₂.", "From 2.29 eV to 2.81 eV, ε₁ is negative for one polarisation and positive for another, and that is the widest of several such stretches. But to count as hyperbolic it has to be larger in size than ε₂ in both, and no such range is 0.05 eV wide. Within that stretch it comes nearest at 2.69 eV, where ε is −1.1 + 11i across c and 0.92 + 8.0i along c."]}, "run_times": {"this_property": ["r²SCAN single point with independent-particle optics (6 atoms, 588 k-points, 147-point k-mesh for the optics, 96 bands, k·p interpolation between the k-points): 45 s on 4 vCPUs (AMD EPYC)."]}}